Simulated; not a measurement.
{"formula": "Sc6MgAl", "space_group": "P4/mmm", "property": "a calculation that gave no result", "of": {"calculation": "magnetocrystalline anisotropy", "settings": {"functional": "r2SCAN", "self-consistent": false}}, "method": {"name": "magnetocrystalline anisotropy, for the crystal as relaxed in r²SCAN", "program": "dft"}, "notes": ["The remaining notes are on the crystal's structure and ground state.", "r²SCAN can give a metal moments that are too large, or that the real one lacks, and can choose the wrong order."], "structure": {"cell": {"a": 4.5, "c": 9.132}, "sites": [["Sc", "1a", 0, 0, 0], ["Sc", "1b", 0, 0, 0.5], ["Sc", "4i", 0, 0.5, 0.2615], ["Mg", "1c", 0.5, 0.5, 0], ["Al", "1d", 0.5, 0.5, 0.5]], "relaxed_in": "r²SCAN", "starting_structure": "a calculated one from the Alexandria database"}, "ground_state": {"method": "r²SCAN", "program": "dft", "energy_above_hull_meV_per_atom": 48, "magnetic_order": "ferromagnetic"}, "notes_on_the_results": {"notes": ["The anisotropy is not settled, since the spins' response to spin–orbit coupling could not be solved."]}, "run_times": {"this_calculation": ["r²SCAN single point with force-theorem magnetic anisotropy, stopped by an error (8 atoms, 216 k-points, spin-polarised): 20 s on 16 vCPUs (AMD EPYC)."]}}